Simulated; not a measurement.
{"formula": "Hf3Au5", "space_group": "P4/mmm", "property": "electric field gradients and quadrupole couplings", "method": {"name": "r²SCAN", "program": "dft", "known_error": "In our tests on 74 crystals, none a known magnet or with a U, 83 quadrupole couplings lay typically 10% from the measured ones, but small ones can be far off, and in four salts with nearly degenerate d orbitals Fe's Mössbauer splittings were mostly 1.6 to 3 times too large."}, "notes": ["Spin–orbit coupling is left out, which can move the gradients at and beside Hf and Au. In our tests it moved some heavy elements' by next to nothing, and Bi's in Bi₂Se₃ by over half.", "The gradients are those of the magnetic state, whose order, uneven filling of the orbitals or slight distortion can give a site a gradient or an asymmetry that the structure's symmetry forbids. An NQR line leaves out the hyperfine field of that order, which would split it."], "caution": "Some of these results are doubtful; see the notes after them.", "values": {"sites": null}, "structure": {"cell": {"a": 3.524, "c": 12.004}, "sites": [["Hf", "1a", 0, 0, 0], ["Hf", "2h", 0.5, 0.5, 0.3647], ["Au", "1b", 0, 0, 0.5], ["Au", "2g", 0, 0, 0.2451], ["Au", "2h", 0.5, 0.5, 0.121]], "relaxed_in": "r²SCAN", "starting_structure": "a calculated one from the Alexandria database"}, "ground_state": {"method": "r²SCAN", "program": "dft", "energy_above_hull_meV_per_atom": 35, "magnetic_order": "ferromagnetic", "kind_of_order_is_decided_in_this_method": false}, "notes_on_the_results": {"notes": ["The gradients are for atoms at rest. Vzz is the tensor's principal value of largest size, in 10²¹ V/m², and η its asymmetry. C_Q is the size of eQVzz/h, for ¹⁹⁷Au, which has spin 3/2 and Q = +547 mb (Stone, IAEA, INDC(NDS)-0833, 2021). A site's number counts its element's sites in the structure's order. None is given as a value, since a gradient at Au didn't settle.", "The gradient at Au1 didn't settle, since its Vzz of about −0.01 changes by 0.08 on a coarser mesh of k-points.", "At Au2, Vzz = −9.28 along c (along its bonds to Au and Hf) and η = 0, so ¹⁹⁷Au has C_Q = 123 MHz and its NQR line at 61.3 MHz.", "At Au3, Vzz = −7.06 along c (along its bonds to Au and Hf) and η = 0, so ¹⁹⁷Au has C_Q = 93.3 MHz and its NQR line at 46.7 MHz.", "By Löwdin's projections, Au2's d orbitals hold 9.53 electrons, and dxy + dx²−y² − (dxz + dyz)/2 − dz² is +0.04, with z along the axis of Vzz; Au3's d orbitals hold 9.54 electrons, and dxy + dx²−y² − (dxz + dyz)/2 − dz² is +0.04, with z along the axis of Vzz. These counts move charge from anions to cations, so they compare only between sites with like neighbours, and to about 0.03 electron. A positive imbalance makes Vzz more positive, but uneven p orbitals, which aren't counted, often outweigh it.", "Vzz at other sites: Hf1 −1.68, Hf2 −7.04.", "At another element's site that isn't called unsure, a coarser mesh of k-points may change the gradient by up to a quarter, or by 0.04 × 10²¹ V/m² where it is small.", "The remaining notes are on the crystal's structure and ground state.", "The magnetic order is undecided, since the lowest states are too close to rank with confidence. DFT often gives a metal weak moments that the real one lacks, so this one's may not be real.", "The moments vanish in a run with spin–orbit coupling, so the magnetic order that is given may exist only without it."]}, "run_times": {"this_property": ["r²SCAN single point with electric field gradients, 2 runs (8 atoms, spin-polarised, 800 eV cutoff): 1.7 min (1,296 k-points) and 5.2 min (2,704 k-points) on 16 vCPUs (AMD EPYC).", "r²SCAN single point (8 atoms, 588 k-points, spin-polarised): 2.4 min on 4 vCPUs (AMD EPYC).", "Together these used 2.0 vCPU-hours."]}}